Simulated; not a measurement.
{"formula": "Rb3K3Te4Se2", "space_group": "P-62m", "property": "orbital make-up of the electronic states", "method": {"name": "r²SCAN+rVV10, with Löwdin's projections of the states", "program": "our DFT code", "known_error": "In our tests on 61 crystals, our DFT code and VASP agreed within 0.05 eV on a centre and 1 point on a share nine times in ten, but another choice of orbitals often changes a share by 10 to 60% of itself, and typically moves a centre by 0.1 eV, or by 0.3 for an early metal's d and 0.7 for a metal's p."}, "notes": ["Our DFT code projects the states on free atoms' orbitals, made orthogonal by Löwdin's method, and our own script averages over energy, so counts and shares are approximate.", "A shell's centre is the mean energy of the middle 80% of its filled states, over all its element's atoms, and its marks are the means around their 10% and 90% points. Its count includes its share of the bonds, so a formally empty shell has one too.", "Energies are from the valence-band top, and states are counted down to −17 eV. A shell may have gaps between its marks, so its centre is a mean and needn't be a level. Weight in a distant band can pull a mark far out, and the centre too.", "The shares of the highest filled and the lowest empty state are means over any states that are degenerate with them. Those within 0.3 eV can differ, since a flatter band nearby can outweigh that state.", "The rest of the states lies in shells that aren't named, such as most elements' outer s, or in no orbital, as between the atoms. Most metals' empty p shells aren't projected on, so their neighbours' counts and shares take in part of that weight.", "These states are calculated without spin–orbit coupling, which would split Rb 4p, Se 4p and Te 5p.", "The remaining notes are on the crystal's structure and ground state.", "Without spin–orbit coupling, a narrow gap in r²SCAN+rVV10 of a compound of Sb, Te, Hg or Tl can be too wide as well as too narrow.", "With spin–orbit coupling a gap in r²SCAN+rVV10 is usually too narrow, so it needn't be nearer the real one than the gap without."], "structure": {"cell": {"a": 9.442, "c": 6.435}, "sites": [["Rb", "3f", 0.2983, 0, 0], ["K", "3g", 0.6657, 0, 0.5], ["Te", "4h", "1/3", "2/3", 0.2189], ["Se", "2e", 0, 0, 0.3134]], "relaxed_in": "r²SCAN+rVV10", "starting_structure": "a calculated one from the Open Quantum Materials Database"}, "values": {"filled_shells": {"Rb 4p": {"electrons_per_atom": 6.0, "centre_eV": -11.07, "lower_mark_eV": -11.5, "upper_mark_eV": -10.7}, "K 3p": {"electrons_per_atom": 6.0, "centre_eV": -13.99, "lower_mark_eV": -14.1, "upper_mark_eV": -13.9}, "Te 5s": {"electrons_per_atom": 1.8, "centre_eV": -10.16, "lower_mark_eV": -11.7, "upper_mark_eV": -8.6}, "Te 5p": {"electrons_per_atom": 4.8, "centre_eV": -1.54, "lower_mark_eV": -3.6, "upper_mark_eV": -0.3}, "Se 4p": {"electrons_per_atom": 4.8, "centre_eV": -2.0, "lower_mark_eV": -4.3, "upper_mark_eV": -0.5}}, "shares_within_0.3_eV_of_the_valence_band_top_percent": {"Te 5p": 94, "Se 4p": 3, "the rest": 3}, "shares_within_0.3_eV_of_the_conduction_band_bottom_percent": {"Te 5p": 84, "Te 5s": 10, "the rest": 6}, "shares_of_the_highest_filled_state_percent": {"Te 5p": 93, "Se 4p": 5, "the rest": 2}, "shares_of_the_lowest_empty_state_percent": {"Te 5p": 78, "Te 5s": 12, "the rest": 10}}, "ground_state": {"method": "r²SCAN+rVV10", "program": "our DFT code", "energy_above_hull_meV_per_atom": 38, "magnetic_order": "none"}, "notes_on_the_results": {"notes": ["The highest energy at which Rb 4p holds most of the states is −10.43 eV, and the next band begins 0.85 eV above that. The highest energy at which K 3p holds most of the states is −13.93 eV, and the next band begins 0.40 eV above that."]}, "run_times": {"this_property": ["Our DFT code, r²SCAN+rVV10 single point with density of states (12 atoms, 80 k-points, 441-point k-mesh for the density of states): 40 s on 16 vCPUs (Intel Xeon)."]}}